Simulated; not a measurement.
{"material": "amorphous Nb₀.₈Ti₀.₂O₂.₀₆N₀.₂₃ on 4H-SiC", "family": "amorphous insulators on GaN and silicon carbide", "design": {"channel": "4H-SiC", "host": "Nb", "guest": "Ti", "share": 0.2, "nitrogen": 0.1}, "what": "one cell of amorphous Nb₀.₈Ti₀.₂O₂.₀₆N₀.₂₃", "formula": "Nb25Ti6N7O64", "method": "Quenched from the melt with the learned potential PET-MAD, which also gave the vibrations, and relaxed with its cell in r²SCAN (our DFT code). The gap with vibrations is from one snapshot, so its difference from the gap at rest is noisy. A gap is at Γ. It passes over one filled level for every 20 anions, and up to as many empty ones that are spread over fewer than ten atoms. The optical permittivity is from r²SCAN in VASP.", "check_against_measurements": {"summary": "Barriers for holes were compared with 18 photoemission values from three groups, mostly of simple oxides on GaN. A change of insulator within one group's values was 0.63 eV off, against 1.03 eV for predicting no change, but among the metal oxides alone it was hardly better than predicting no change. Barriers for electrons failed the same check (1.6 eV off, no better than no change), and oxynitrides, the interface's own dipole and the other properties are unchecked.", "properties": {"barrier for holes": {"bar": "missed, with an error in a change of 0.63 eV, where 0.5 was allowed and predicting no change gives 1.03", "least_change_taken_as_resolved": "0.65 eV"}}, "failed": {"barrier for electrons": "an error in a change of 1.63 eV, against a bar of 0.50 and 1.60 for predicting no change"}}, "known_limit": "Against 12 measured cases on GaN and SiC, ten of this method's conduction edges were within about 0.8 eV, as often high as low. MgO's was about 3 eV too low, and that of an oxide of Al and Ti 1.5 eV too high. So a change in the barrier for electrons between insulators was no better than predicting none.", "caveats": ["By our own rule, a cell is partly crystallised if its cations' strongest Bragg peak is over half a perfect crystal's. Glassy ones have 0.15 to 0.4 of it, and some lie between.", "The hybrid's gaps of these glasses can miss those of real films by about 2 eV either way. Silica's is 9.9 eV against a measured 8.9 (Afanas'ev and Stesmans, 2000), and MgO's barriers on GaN are 2.3 eV for holes and 0.1 for electrons, against a measured 1.2 and 2.8 (Supardan and colleagues, 2019)."], "quench_ps": 14.7, "partly_crystallised": false, "gap_ev": {"r2scan": 2.944, "hse06": 3.889, "dielectric_dependent_pbe0": 4.323, "dielectric_dependent_pbe0_with_vibrations": 4.226}, "cations": {"Nb": {"anions_around": 5.44, "median_bond_angstrom": 1.951}, "Ti": {"anions_around": 5.0, "median_bond_angstrom": 1.9}}, "largest_force_left_ev_angstrom": 0.047, "structure_from_learned_potential": {"lattice_angstrom": [[11.601, 0.0, 0.0], [0.0, 11.601, 0.0], [0.0, 0.0, 11.601]], "sites_fractional": [["Nb", 0.6358, 0.1252, 0.5149], ["Nb", 0.8665, 0.2033, 0.311], ["O", 0.4373, 0.2797, 0.3363], ["O", 0.7109, 0.7743, 0.9961], ["Ti", 0.6866, 0.8813, 0.6423], ["O", 0.4097, 0.7656, 0.3173], ["O", 0.5367, 0.0332, 0.3631], ["Nb", 0.5387, 0.0898, 0.8091], ["O", 0.8447, 0.5672, 0.0427], ["O", 0.3776, 0.8261, 0.065], ["Nb", 0.3347, 0.1815, 0.0889], ["N", 0.6289, 0.3752, 0.9877], ["O", 0.9962, 0.1351, 0.1918], ["O", 0.8445, 0.3284, 0.4224], ["Ti", 0.7817, 0.3859, 0.5483], ["Nb", 0.9357, 0.4445, 0.9907], ["O", 0.5571, 0.8154, 0.7014], ["O", 0.815, 0.8056, 0.3807], ["O", 0.2074, 0.4331, 0.7332], ["O", 0.4003, 0.3321, 0.0936], ["Nb", 0.4753, 0.4835, 0.5296], ["O", 0.7672, 0.9092, 0.7684], ["O", 0.874, 0.3988, 0.6743], ["O", 0.8839, 0.8103, 0.1556], ["O", 0.9514, 0.8526, 0.5629], ["O", 0.4859, 0.2373, 0.7913], ["O", 0.6212, 0.4293, 0.5369], ["N", 0.1774, 0.9828, 0.87], ["Nb", 0.6453, 0.0463, 0.2432], ["O", 0.2342, 0.1883, 0.4413], ["Nb", 0.1159, 0.1274, 0.7843], ["Nb", 0.9601, 0.9745, 0.1648], ["N", 0.8121, 0.0275, 0.2819], ["Nb", 0.2875, 0.8214, 0.41], ["Ti", 0.381, 0.3958, 0.2583], ["O", 0.6876, 0.1304, 0.9052], ["O", 0.3418, 0.7814, 0.815], ["O", 0.0349, 0.2732, 0.3381], ["N", 0.3957, 0.0169, 0.7494], ["Ti", 0.4242, 0.7473, 0.6846], ["Nb", 0.0544, 0.736, 0.6147], ["O", 0.112, 0.7758, 0.7555], ["O", 0.0378, 0.4012, 0.1079], ["O", 0.4715, 0.1562, 0.5259], ["Nb", 0.7834, 0.6939, 0.1329], ["O", 0.2966, 0.9766, 0.4094], ["O", 0.1773, 0.1978, 0.0701], ["O", 0.8412, 0.0224, 0.0493], ["O", 0.0834, 0.9245, 0.0793], ["O", 0.8081, 0.2678, 0.1771], ["Nb", 0.0344, 0.417, 0.7064], ["O", 0.1146, 0.1073, 0.6304], ["Nb", 0.7126, 0.2447, 0.0237], ["Nb", 0.0972, 0.8418, 0.9171], ["O", 0.3908, 0.0911, 0.9747], ["O", 0.1953, 0.7829, 0.2674], ["Nb", 0.2654, 0.7325, 0.1328], ["O", 0.3947, 0.5044, 0.3843], ["N", 0.9406, 0.8483, 0.9096], ["Nb", 0.7452, 0.66, 0.4309], ["O", 0.5256, 0.6233, 0.9854], ["O", 0.8188, 0.5442, 0.5022], ["O", 0.6131, 0.0438, 0.6735], ["O", 0.6131, 0.1645, 0.1369], ["O", 0.5174, 0.4796, 0.1909], ["O", 0.2564, 0.2182, 0.8122], ["O", 0.0129, 0.927, 0.3202], ["Nb", 0.501, 0.4706, 0.0153], ["Ti", 0.0993, 0.281, 0.1895], ["Nb", 0.3525, 0.938, 0.8739], ["O", 0.7944, 0.6122, 0.2746], ["O", 0.8567, 0.3113, 0.957], ["O", 0.3421, 0.5973, 0.1672], ["O", 0.6974, 0.1796, 0.371], ["O", 0.3974, 0.4392, 0.8856], ["N", 0.6109, 0.7061, 0.1863], ["O", 0.9559, 0.0783, 0.8256], ["O", 0.3546, 0.1034, 0.2251], ["O", 0.7346, 0.9832, 0.5126], ["O", 0.7126, 0.2372, 0.5909], ["Nb", 0.5012, 0.6339, 0.2687], ["Nb", 0.3763, 0.1303, 0.3963], ["Nb", 0.3401, 0.3477, 0.7656], ["O", 0.7244, 0.7478, 0.5704], ["O", 0.583, 0.6187, 0.4156], ["O", 0.0224, 0.5821, 0.6339], ["O", 0.1597, 0.7139, 0.0117], ["O", 0.3951, 0.3689, 0.6086], ["N", 0.5315, 0.9319, 0.9171], ["O", 0.232, 0.3461, 0.2411], ["Nb", 0.5584, 0.8175, 0.0255], ["Nb", 0.8918, 0.9394, 0.4251], ["O", 0.3709, 0.8012, 0.5494], ["O", 0.5997, 0.9267, 0.1475], ["Nb", 0.8498, 0.9802, 0.8902], ["O", 0.0699, 0.3318, 0.5669], ["Ti", 0.0798, 0.2026, 0.4863], ["O", 0.1627, 0.7455, 0.498], ["O", 0.0066, 0.4981, 0.8619], ["O", 0.0453, 0.2792, 0.7956], ["O", 0.9472, 0.1084, 0.4583], ["O", 0.4524, 0.5949, 0.6411]]}, "structure_after_r2scan": {"lattice_angstrom": [[12.002, -0.15, -0.141], [-0.15, 11.218, 0.252], [-0.141, 0.252, 11.532]], "sites_fractional": [["Nb", 0.6355, 0.1324, 0.5115], ["Nb", 0.867, 0.2195, 0.3078], ["O", 0.4258, 0.2667, 0.3268], ["O", 0.7208, 0.7986, 0.9964], ["Ti", 0.6785, 0.8867, 0.6381], ["O", 0.4009, 0.7604, 0.2852], ["O", 0.5453, 0.0339, 0.369], ["Nb", 0.5341, 0.0981, 0.8026], ["O", 0.8437, 0.5666, 0.0491], ["O", 0.387, 0.8312, 0.0536], ["Nb", 0.3424, 0.1697, 0.0993], ["N", 0.6144, 0.4012, 0.9837], ["O", 0.9877, 0.1479, 0.1864], ["O", 0.8506, 0.343, 0.4172], ["Ti", 0.7912, 0.3959, 0.5455], ["Nb", 0.9299, 0.4463, 0.9917], ["O", 0.5274, 0.8517, 0.6331], ["O", 0.7948, 0.8175, 0.3806], ["O", 0.201, 0.4337, 0.7352], ["O", 0.3972, 0.3317, 0.0952], ["Nb", 0.4877, 0.5124, 0.5365], ["O", 0.7613, 0.8917, 0.7702], ["O", 0.8883, 0.384, 0.664], ["O", 0.881, 0.8099, 0.1701], ["O", 0.9421, 0.8441, 0.5597], ["O", 0.4771, 0.2533, 0.786], ["O", 0.6238, 0.4502, 0.5345], ["N", 0.197, 0.9788, 0.8758], ["Nb", 0.6454, 0.0531, 0.2469], ["O", 0.2337, 0.1629, 0.4392], ["Nb", 0.1123, 0.1076, 0.7862], ["Nb", 0.9487, 0.9851, 0.1639], ["N", 0.8118, 0.0371, 0.2791], ["Nb", 0.2872, 0.7916, 0.4078], ["Ti", 0.3798, 0.3989, 0.2559], ["O", 0.6569, 0.1568, 0.9167], ["O", 0.3489, 0.7782, 0.789], ["O", 0.0393, 0.2741, 0.3404], ["N", 0.3956, 0.0276, 0.7474], ["Ti", 0.4285, 0.7379, 0.6647], ["Nb", 0.0532, 0.7401, 0.6212], ["O", 0.0991, 0.7884, 0.7623], ["O", 0.0372, 0.3972, 0.1027], ["O", 0.4749, 0.1565, 0.5247], ["Nb", 0.7844, 0.6894, 0.1422], ["O", 0.3302, 0.9421, 0.4385], ["O", 0.1893, 0.1903, 0.0922], ["O", 0.8422, 0.0122, 0.0385], ["O", 0.0649, 0.9351, 0.075], ["O", 0.8058, 0.2882, 0.1755], ["Nb", 0.0443, 0.4084, 0.7132], ["O", 0.1048, 0.0854, 0.6315], ["Nb", 0.696, 0.266, 0.0245], ["Nb", 0.0849, 0.8515, 0.9265], ["O", 0.3877, 0.0877, 0.9795], ["O", 0.1973, 0.773, 0.2678], ["Nb", 0.2828, 0.7349, 0.1351], ["O", 0.4145, 0.5044, 0.3783], ["N", 0.9365, 0.782, 0.9281], ["Nb", 0.7411, 0.6711, 0.4406], ["O", 0.5199, 0.6472, 0.9792], ["O", 0.8295, 0.5609, 0.5127], ["O", 0.6204, 0.0573, 0.6787], ["O", 0.6074, 0.1834, 0.1474], ["O", 0.517, 0.4839, 0.187], ["O", 0.2518, 0.2117, 0.7917], ["O", 0.005, 0.9314, 0.326], ["Nb", 0.4876, 0.4845, 0.0105], ["Ti", 0.1074, 0.2835, 0.1934], ["Nb", 0.3553, 0.9288, 0.867], ["O", 0.7839, 0.6066, 0.2851], ["O", 0.8386, 0.3211, 0.9527], ["O", 0.3412, 0.5859, 0.1473], ["O", 0.7041, 0.1874, 0.3694], ["O", 0.3845, 0.4452, 0.8853], ["N", 0.6183, 0.7092, 0.1824], ["O", 0.9815, 0.0038, 0.8468], ["O", 0.3577, 0.0735, 0.235], ["O", 0.7351, 0.99, 0.5183], ["O", 0.7065, 0.2526, 0.5839], ["Nb", 0.5073, 0.6363, 0.2653], ["Nb", 0.3759, 0.1155, 0.4018], ["Nb", 0.3405, 0.3472, 0.7622], ["O", 0.7142, 0.7456, 0.5835], ["O", 0.5796, 0.6456, 0.4174], ["O", 0.0333, 0.5787, 0.6364], ["O", 0.1751, 0.7362, 0.0125], ["O", 0.3917, 0.3977, 0.6084], ["N", 0.5351, 0.9361, 0.9056], ["O", 0.2306, 0.3642, 0.2467], ["Nb", 0.5652, 0.822, 0.0221], ["Nb", 0.892, 0.9496, 0.4278], ["O", 0.3703, 0.6899, 0.5188], ["O", 0.6005, 0.9379, 0.1448], ["Nb", 0.8466, 0.9099, 0.9063], ["O", 0.0822, 0.3228, 0.5703], ["Ti", 0.0856, 0.1961, 0.4891], ["O", 0.1638, 0.7686, 0.5105], ["O", 0.0008, 0.4916, 0.859], ["O", 0.043, 0.2586, 0.8052], ["O", 0.9419, 0.1122, 0.4638], ["O", 0.5056, 0.6015, 0.6749]]}, "run_times": ["r²SCAN and HSE06 on the channel's crystal in our DFT code (8 atoms): 8 s on 16 vCPUs (Intel Xeon).", "melt, quench and vibrations of the glass with PET-MAD, 6 runs (102 atoms): 1,437 to 2,042 s each on 4 vCPUs (AMD EPYC, Intel Xeon).", "r²SCAN relaxation of the glass in our DFT code, 6 runs (102 atoms): 473 to 756 s each on 16 vCPUs (AMD EPYC, Intel Xeon).", "levels of the glass in our DFT code, once with HSE06 and twice with dielectric-dependent PBE0, 6 runs (102 atoms): 294 to 626 s each on 16 vCPUs (AMD EPYC, Intel Xeon).", "melt and quench of the insulator on the channel with PET-MAD, 10 runs (278 atoms): 793 to 4,846 s each on 16 vCPUs (AMD EPYC, Intel Xeon).", "r²SCAN relaxation of the stack in our DFT code, 10 runs (374 atoms): 281 to 1,513 s each on 16 vCPUs (AMD EPYC, Intel Xeon)."]}